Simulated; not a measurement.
{"formula": "NiGa5", "space_group": "I4/mcm", "property": "pair of antisites", "of": {"defect": "Ga and Ni on each other's sites", "charge": 0}, "method": {"name": "r²SCAN supercell, relaxed in a fixed cell", "program": "dft", "known_error": "It wasn't checked against measurement; in our tests larger cells changed it by up to 0.52 eV, and may change it by more where the two atoms aren't neighbours or leave their sites."}, "notes": ["Two nearby atoms of unlike elements, from among Ga and Ni, were exchanged in a supercell of 60 atoms that repeats every 9.6 Å, and all atoms were relaxed in the fixed cell.", "An element's sites are numbered in the order in which the structure lists them."], "values": {"energy_to_exchange_two_nearby_atoms_eV": 1.42}, "structure": {"cell": {"a": 6.276, "c": 9.604}, "sites": [["Ni", "4a", 0, 0, 0.25], ["Ga", "4c", 0, 0, 0], ["Ga", "16l", 0.1505, 0.6505, 0.1431]], "relaxed_in": "r²SCAN", "starting_structure": "a calculated one from the Materials Project"}, "ground_state": {"method": "r²SCAN", "program": "dft", "energy_above_hull_meV_per_atom": 35, "magnetic_order": "none"}, "notes_on_the_results": {"notes": ["The cheapest pair is Ga1–Ni (2.40 Å), whose exchange takes 1.42 eV.", "The mean distance to the atoms that were nearest to each site goes from 2.40 to 2.44 Å with Ni on Ga1's site (1 Ga and 1 Ni, which end at 2.34 to 2.54 Å) and from 2.56 to 2.65 Å with Ga on Ni's site (1 Ni and 9 Ga, which end at 2.34 to 2.77 Å).", "A learned potential (PET-OMat) gave DFT its first guesses, and found no other low minimum by pushing the atoms around this pair, leaving aside any in which it goes back. Also relaxed: Ga2–Ni (2.60 Å), 0.35 eV higher. That comparison is only on the relaxation's coarser k-points."]}, "run_times": {"this_property": ["The learned potential PET-OMat, relaxations of a supercell with an antisite pair (60 atoms, 2 defect positions): 69 s on 16 vCPUs (Intel Xeon).", "r²SCAN relaxation in a fixed cell, 3 runs (60 atoms, 3×3×3 k-mesh): from 36 s (4 steps) to 2.6 min (9 steps) on 16 vCPUs (AMD EPYC), summing to 4.0 min.", "r²SCAN single point, 6 runs: from 34 s (12 atoms, 800 k-points) to 2.6 min (60 atoms, 3×3×3 k-mesh, spin-polarised) on 16 vCPUs (AMD EPYC), summing to 8.6 min.", "r²SCAN single point (12 atoms, 135 k-points): 9 s on 4 vCPUs (AMD EPYC).", "Together these used 3.7 vCPU-hours.", "Its runs, timed or not, include those on the perfect crystal."]}}